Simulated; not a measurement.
{"what": "One Ar atom of 50 eV hits bare monoclinic HfO₂(-111), after adding 10.7 HF per nm², along the normal, as an ion from a plasma would", "aimed_at": "a point 0.1 Å from the highest Hf atom", "series": "Other records change one of the energy, the projectile, the angle, the aim and the surface.", "method": "Born–Oppenheimer dynamics on r²SCAN forces from plane-wave PAW DFT in VASP, at a cutoff of 400 eV, with the PAW files O_GW_new, Hf_sv_GW, F_GW_new, H_GW and Ar_GW, the Γ point, Gaussian smearing of 0.08 eV and no dipole correction. Our script moved the atoms by velocity Verlet, with a varying time step. The slab was relaxed in r²SCAN, to forces of 0.03 eV/Å, and starts at rest, with no thermal or zero-point motion. The Ar arrives as a neutral atom with 50 eV far from the surface, and stands for an ion that has been neutralised on its way in. The atoms at the slab's back are on weak springs, with friction and a mass of at least 16 daltons, so that they take up the shock as a deep solid would. Atoms over 4.6 Å to the side of the first contact have a weaker friction, which takes up what would have spread sideways, unless the projectile has touched them or they're off their sites. Spin-polarised states are tried as atoms come loose. They're also tried every 70 steps while a bond is broken. From 62 fs on, up to 32 more trials come every four steps while a recoil of B, C, N, O, S, Se, Mo or W that has been torn from its bonds has no moment, or has come back with a high spin (when a lower one is tried), and up to 20 of them every ten steps while a bond is broken and there's no spin. A torn recoil counts as loose. If a trial's state is lower, and the atom or group that gains the moment is loose, that gets the difference back as motion, having been pulled back by too high a state. Otherwise the difference is lost. Whatever comes clear of the slab is taken out of the cell, and its energy is corrected for the rest of its way by calculating it and the slab apart. The run ends 60 fs after the last atom had 1 eV or was on its way out, or at a limit of time or steps. It goes on for up to 510 fs after the hardest collision while a halogen, or a projectile heavier than He, is driven in and most of the energy is potential, since it may then rebound. If a bond has changed, an atom other than H is over 2 Å from its place, or the slab has gained or lost an atom, it's then relaxed with its back held, which is a sudden quench. In the energy's account and the table of steps, what can't get away counts as it was when taken out.", "surface": "The slab was cut from the bulk crystal, with 3 trilayers, of which the lowest is held. Its back is bare and relaxed. The modified layer is the lowest of 10,544 structures that a search on learned potentials tried, of which r²SCAN+rVV10 in our DFT code relaxed and ranked the best. It needn't be the form that a plasma leaves. The cell is Hf₃₆O₇₂F₁₄H₁₄, over 131 Å², and 12.6 Å thick. Here only 27 atoms count as its back, and the rest are free. Before the impact, as judged by distance, 14 of the cell's 14 F atoms are already bonded to the host, and these molecules or ions lie loose on it: 1 H₃O.", "known_errors": "This is one trajectory, and no yield or mean. The first collision changes smoothly with the aim and the energy, but what leaves and what damage stays can change wholly with a shift of a few tenths of an Å, as a real surface's vibrations would bring. The surface is undamaged, where one under a plasma is soon disordered. The electrons stay in their ground state, so an ion's neutralisation energy and any heating of the electrons are left out. Along the part of its path that lies no more than 1 Å outside the slab, Lindhard and Scharff's formula puts the projectile's loss to them at 1.3 eV (3% of its energy), which is only a rough guide for so slow an atom, and ignores the slab's gap, which should lessen it. The usual cells' sizes and frictions were tested with the learned potential NEP89 and a ZBL repulsion, on 780 impacts of Ar at 25 to 75 eV on 13 surfaces, against cells of about 800 to 1,500 atoms, which for the amorphous ones were wider but no deeper. The projectile's fate was the same in 97%, and the energy that it kept differed by a mean 0.4% of the impact's. Where either cell lost an atom off its top, both lost as many in about 70%. The counts of broken bonds differed by 28% of their mean. This sort of impact hasn't been checked against measurements.", "doubts": ["Some of these results are doubtful; see the notes after them."], "depths": "Depths count down from the host's top, which is the highest atom of its own elements in the slab at rest, outside any loose molecule, and are negative above that. Bonds are judged by distance.", "first_atoms_near_the_line_of_flight_in_r²SCAN": [{"atom": "F", "depth_Å": -1.52, "off_the_line_by_Å": 1.08, "bonded_to": "1 Hf", "its_shortest_bond_Å": 1.9, "Bader_charge_e": -0.68}, {"atom": "F", "depth_Å": -0.94, "off_the_line_by_Å": 1.79, "bonded_to": "1 Hf", "its_shortest_bond_Å": 1.64, "Bader_charge_e": -0.73}, {"atom": "Hf", "depth_Å": 0.0, "off_the_line_by_Å": 0.1, "bonded_to": "6 F", "its_shortest_bond_Å": 1.9, "Bader_charge_e": 2.78}, {"atom": "F", "depth_Å": 0.47, "off_the_line_by_Å": 1.82, "bonded_to": "1 Hf", "its_shortest_bond_Å": 1.83, "Bader_charge_e": -0.72}], "outcome_in_r²SCAN": "The Ar is reflected, and keeps 13.34 eV (26.7% of its energy). Knocked off the top: H₂O (from the loose H₃O). Knocked clear, but too slow to get away: HF. Once relaxed, atoms of the slab that have moved by over 1 Å: 5 F and 3 H (the deepest began 3.3 Å beneath the host's top), of which 1 took a like atom's place (1 with no change of bonds, as when a group turns). The furthest move is 8.77 Å. Bonds between its remaining atoms that are broken: 4 Hf–F and 1 O–H. New ones: 2 Hf–F, 1 Hf–O and 1 F–H (0.99 to 2.44 Å). Still in the cell, but no longer within a bond's length of the slab: HF.", "the_trajectory_in_r²SCAN": {"fs": 321, "steps": 400, "the_projectile's_greatest_depth_Å": -1.42, "its_closest_approaches_Å": {"F": 1.56, "H": 3.03, "Hf": 1.53}, "falls_to_a_lower_electronic_state": ["0.02 eV at 62 fs, of which 0.02 went back into motion"], "what_came_clear": [{"what": "Ar", "through": "the top", "clear_after_fs": 58, "kinetic_energy_far_away_eV": 13.34, "degrees_from_the_normal": 34, "turned_by_degrees": 146, "cost_of_the_rest_of_its_way_when_taken_out_eV": 0.01}, {"what": "H₂O (from the loose H₃O)", "through": "the top", "clear_after_fs": 194, "from_depths_Å": [-0.2, 0.5, 0.2], "kinetic_energy_far_away_eV": 2.11, "degrees_from_the_normal": 61, "cost_of_the_rest_of_its_way_when_taken_out_eV": 0.04, "kinetic_energy_of_spinning_and_vibrating_then_eV": 0.55}, {"what": "HF", "through": "the top", "clear_after_fs": 299, "from_depths_Å": [-0.5, -0.9], "lacks_along_the_normal_to_get_away_eV": 0.06, "kinetic_energy_sideways_eV": 0.07, "cost_of_the_rest_of_its_way_when_taken_out_eV": 0.18, "kinetic_energy_of_spinning_and_vibrating_then_eV": 0.24}], "greatest_kinetic_energy_of_one_of_the_slab's_atoms_eV": {"O": {"in_the_trajectory": 2.83, "from_a_head-on_collision_of_two_free_atoms": 40.84}, "Hf": {"in_the_trajectory": 13.07, "from_a_head-on_collision_of_two_free_atoms": 29.89}, "F": {"in_the_trajectory": 13.92, "from_a_head-on_collision_of_two_free_atoms": 43.68}, "H": {"in_the_trajectory": 1.53, "from_a_head-on_collision_of_two_free_atoms": 4.8}}, "where_the_energy_is_at_the_end_eV": {"the_motion_of_all_that_left": 16.43, "the_motion_of_all_that_stayed": 13.46, "potential_energy": 13.82, "taken_up_by_friction": 7.64, "lost_in_changes_of_electronic_state": 0.0, "lost_by_the_total's_error": -1.35}, "some_steps": {"columns": ["fs", "the projectile's depth, Å", "its kinetic energy, eV", "its nearest atom, Å", "the slab's kinetic energy, eV", "the potential energy, eV"], "rows": [[0.8, -4.59, 50.01, "F 3.25", 0.0, -0.02], [5.0, -3.94, 49.89, "F 2.65", 0.0, 0.1], [9.2, -3.29, 48.61, "F 2.08", 0.02, 1.35], [13.4, -2.66, 42.1, "F 1.65", 0.89, 7.0], [18.9, -1.96, 29.4, "F 1.67", 9.69, 10.84], [25.2, -1.44, 4.49, "Hf 1.53", 19.26, 26.42], [27.4, -1.43, 3.82, "Hf 1.58", 23.72, 22.52], [36.4, -1.89, 13.22, "F 2.31", 28.05, 8.78], [44.8, -2.45, 13.37, "F 2.84", 24.57, 12.12], [52.8, -2.99, 13.35, "F 3.41", 21.92, 14.65], [92.9, null, null, null, 14.71, 21.07], [294.9, null, null, null, 12.02, 16.23]]}}, "the_hardest_collision": {"about": "The step with the greatest force on the projectile, before anything had left. Its potential energy counts from the slab at rest and the projectile far away, and is a single point in each method on r²SCAN's structures.", "fs": 25.2, "depth_Å": -1.44, "nearest_atom": "Hf", "distance_Å": 1.53, "r²SCAN_force_eV_per_Å": 85.7, "the_projectile's_kinetic_energy_eV": 4.49, "potential_energy_eV": {"r²SCAN": 26.42, "r²SCAN+rVV10": 26.28, "PBEsol": 25.48, "RPBE": 27.01}, "the_methods'_spread": "1.53 eV, which is 3% of the impact's energy"}, "afterwards": {"about": "The slab was relaxed in r²SCAN to forces of 0.07 eV/Å, which can leave a few tenths of an eV of strain. The lasting energy is that of this slab, and of each atom or group that was taken out, relaxed and at rest, over the untouched slab's and the free projectile's. The other methods' are single points on r²SCAN's structures.", "lasting_energy_eV (negative is downhill)": {"r²SCAN+rVV10": 5.47, "PBEsol": 5.02, "RPBE": 3.98}, "methods_on_its_sign": "they agree", "starting_places_with_no_like_atom_within_1_Å": "1 O, 6 F and 5 H", "the_furthest_moves_of_over_1_Å": ["F from 0.92 -0.57 1.52 to 6.62 -6.96 -0.40", "F from 3.71 -2.77 -1.61 to 7.14 -4.83 -1.42", "H from -5.92 -2.94 -1.78 to -4.93 -6.07 -0.68", "F from 0.99 1.53 -0.47 to -0.27 0.60 0.92", "H from 0.61 -3.38 -0.31 to 1.90 -4.77 -0.59", "F from 1.16 -0.98 -1.39 to 1.14 -1.72 -0.18", "F from 0.57 0.79 -3.26 to 0.73 0.12 -2.06", "H from 2.08 -3.48 -0.91 to 1.18 -3.36 -0.46"]}, "tests": [{"test": "The whole impact again in r²SCAN, with time steps half as long", "note": "This one reached its limit at 341 fs, and was continued while something was on its way out, for up to half as long again.", "outcome": "The Ar is reflected, and keeps 13.33 eV (26.7% of its energy). Knocked off the top: H₂O (from the loose H₃O). Knocked clear, but too slow to get away: HF. Once relaxed, atoms of the slab that have moved by over 1 Å: 1 Hf, 3 F and 3 H (the deepest began 1.8 Å beneath the host's top), of which 1 took a like atom's place (1 with no change of bonds, as when a group turns). The furthest move is 8.26 Å. Bonds between its remaining atoms that are broken: 3 Hf–F and 1 O–H. New ones: 3 Hf–F and 1 F–H (0.99 to 2.27 Å). Still in the cell, but no longer within a bond's length of the slab: HF.", "the_projectile's_greatest_depth_Å": -1.42, "the_fastest_recoil_eV": 13.91}], "starting_structure": {"about": "36 atoms at and beneath the first contact, relaxed in r²SCAN. All places are in Cartesian Å, with x and y from the aim, and z from the host's top. The line of flight crosses x = y = 0 at z = 0.00.", "cell": [[11.87, 0.0, 0.0], [-4.945, 11.033, 0.0], [0.0, 0.0, 26.6]], "r²SCAN_gap_on_these_k-points_eV": 4.48, "atoms": ["F 0.92 -0.57 1.52", "F -1.66 0.68 0.94", "H -3.24 0.80 0.51", "O -4.18 0.97 0.23", "Hf -0.09 -0.03 0.00", "F -0.93 -1.90 -0.19", "H -4.59 0.16 -0.19", "H 0.61 -3.38 -0.31", "F 0.99 1.53 -0.47", "H -4.20 1.77 -0.53", "O 1.21 -3.95 -0.83", "H 2.08 -3.48 -0.91", "F 1.16 -0.98 -1.39", "H -2.76 -1.73 -1.39", "F -4.23 2.65 -1.43", "H 2.46 1.53 -1.56", "F 3.71 -2.77 -1.61", "H -0.69 -2.45 -1.66", "F -1.32 0.30 -1.71", "H 3.74 2.53 -1.71", "F -1.17 -4.91 -1.86", "H 0.56 4.10 -2.00", "O 3.33 1.66 -2.01", "F -1.20 2.85 -2.18", "O -3.11 -1.88 -2.28", "O -0.46 -2.67 -2.61", "F 0.57 0.79 -3.26", "O -3.49 0.66 -3.34", "O 1.89 -3.10 -3.50", "Hf 0.91 -1.26 -3.51", "O 2.88 -0.69 -3.54", "Hf -1.57 1.32 -3.59", "Hf -2.19 -2.74 -3.92", "O -1.13 -0.78 -4.24", "H 1.55 1.83 -4.33", "O -0.33 2.82 -4.54"]}, "notes_on_the_results": {"doubts": ["The total energy rose by up to 1.38 eV (3% of the impact's energy).", "The run reached its limit of steps at 321 fs, while an atom was still fast or loose or might rebound, so more might yet have happened.", "The HF that was too slow to get away was taken out all the same, so the slab afterwards lacks it."]}, "run_times": ["r²SCAN relaxation in VASP (136 atoms): 2,726 s on 32 vCPUs (AMD EPYC).", "single points of a free atom or molecule in VASP, in several spin states (r²SCAN), 5 runs (1 to 3 atoms): 32 to 77 s each on 16 vCPUs (AMD EPYC).", "a leg of a r²SCAN trajectory in VASP, 39 runs (137 atoms): 1,775 to 11,423 s each on 32 vCPUs (AMD EPYC, Intel Xeon).", "single points in VASP (r²SCAN, r²SCAN+rVV10, PBEsol, RPBE), 3 runs (131 to 137 atoms): 412 to 507 s each on 32 vCPUs (Intel Xeon).", "single points of a free atom or molecule in VASP, in several spin states (r²SCAN, r²SCAN+rVV10, PBEsol, RPBE), 3 runs (1 to 3 atoms): 54 to 138 s each on 16 vCPUs (AMD EPYC, Intel Xeon).", "r²SCAN relaxation in VASP, after an impact, 3 runs (131 atoms): 2,815 to 6,515 s each on 32 vCPUs (AMD EPYC, Intel Xeon).", "r²SCAN relaxation in VASP, after an impact, 2 runs (2 to 3 atoms): 68 to 97 s each on 4 vCPUs (Intel Xeon).", "r²SCAN single point in VASP, with Bader's charges by critic2 (136 atoms): 254 s on 32 vCPUs (AMD EPYC)."]}